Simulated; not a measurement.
{"formula": "Na3Ca2RhO6", "space_group": "C2/m", "property": "altermagnetism and spin splitting", "method": {"name": "r²SCAN", "program": "dft", "known_error": "Its classing of a given order agreed with a second analysis for all 137 antiferromagnets in our tests, so it is as sure as the calculated order and structure."}, "notes": ["The remaining notes are on the crystal's structure and ground state.", "r²SCAN can choose the wrong magnetic order, or give one to a crystal that really has none."], "caution": "The crystal's structure or ground state is in some doubt; see the notes after the results.", "values": {"is_altermagnet": false, "largest_spin_moment_within_a_sphere_μB": 0.97}, "structure": {"cell": {"a": 5.652, "b": 9.797, "c": 5.721, "beta": 109.16}, "sites": [["Na", "2a", 0, 0, 0], ["Na", "4g", 0, 0.337, 0], ["Ca", "4h", 0, 0.1694, 0.5], ["Rh", "2d", 0, 0.5, 0.5], ["O", "4i", 0.2849, 0, 0.7027], ["O", "8j", 0.2214, 0.3525, 0.7185]], "relaxed_in": "r²SCAN", "starting_structure": "a calculated one from the Alexandria database"}, "ground_state": {"method": "r²SCAN", "program": "dft", "energy_above_hull_meV_per_atom": 16, "magnetic_order": "antiferromagnetic"}, "notes_on_the_results": {"notes": ["In the calculated order, spins are parallel out to 5.65 Å, and opposed in all of the Rh–Rh pairs at 5.72 Å and in all at 6.59 Å. The real crystal's pattern can be another.", "It isn't an altermagnet, since a translation takes one spin's atoms to the other's, which makes the two spins' bands the same at every k-point. None of the orders that were searched is one.", "The remaining notes are on the crystal's structure and ground state.", "Without a U, the gap in r²SCAN of a compound with moments on an open d shell can be several times too narrow.", "The ground state leaves out spin–orbit coupling, which is strong on Rh, and can change or remove the moments, and with them the order and any gap."]}}